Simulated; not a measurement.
{"formula": "Ba2Au4Sn3Sb", "space_group": "P-4m2", "property": "optical response and colour of a metal", "method": {"name": "r²SCAN", "program": "dft", "known_error": "In our tests on 21 metals, its reflectance near 633 nm missed the measured one by 4 percentage points in the median, but by 19 to 28 in copper, TiN and AuAl₂, and in an earlier test by 38 in VN."}, "notes": ["The spectrum is that of independent particles, without local fields or spin–orbit coupling. The free electrons' damping isn't calculated, but taken as 0.1 eV. The transitions between bands are smeared by 0.1 eV, and their lifetimes, which would smooth peaks and dips, are left out.", "A reflectance is a flat surface's at normal incidence, and the colour is that of its mirror reflection in daylight. They and ε are means over polarisations. The film is free-standing and has that mean ε, and the sunlight is AM1.5G. The sphere is far smaller than the wavelength, and a value for a range is a mean over photon energy.", "r²SCAN puts the filled d bands of Au too high, so any transitions from them begin too low, in a true metal by some tenths of an eV.", "The lowest plasmon is taken as the first energy at which ε₁ rises through zero with an ε₂ under 2, or under 5 if that zero is sharp. The strongest peak of energy loss can lie far higher. Over 8 eV ε₁ often grazes zero, so the plasmon can be many eV wide, and another zero could have counted. Its energy hasn't been tested against measurement."], "structure": {"cell": {"a": 4.879, "c": 11.147}, "sites": [["Ba", "2g", 0, 0.5, 0.2428], ["Au", "1a", 0, 0, 0], ["Au", "1b", 0.5, 0.5, 0], ["Au", "2g", 0, 0.5, 0.6313], ["Sn", "1c", 0.5, 0.5, 0.5], ["Sn", "2g", 0, 0.5, 0.8771], ["Sb", "1d", 0, 0, 0.5]], "relaxed_in": "r²SCAN", "starting_structure": "a calculated one from the Alexandria database"}, "values": {"unscreened_plasma_energy_of_free_electrons_eV": 4.23, "least_unscreened_plasma_energy_over_polarisations_eV": 2.56, "polarisation_of_plasmon_and_onset": "across c", "lowest_plasmon_eV": 10.93, "interband_onset_eV": null, "reflectance_percent": {"450 nm": 49, "550 nm": 50, "633 nm": 52, "650 nm": 53}, "permittivity_at_633_nm": {"ε1": -3.5, "ε2": 14}, "interband_ε2": {"0.5 eV": 78, "0.75 eV": 45, "1 eV": 30, "1.25 eV": 18, "1.5 eV": 15, "2 eV": 13, "3 eV": 11, "5 eV": 6.5}, "plasmonic_quality_−ε1/ε2_at_633_nm": 0.26, "colour_CIELAB": {"L*": 76, "a*": 2, "b*": 1, "C*": 2}, "sunlight_absorbed_by_an_opaque_piece_percent": 39, "daylight_through_a_10_nm_film_percent": 34, "width_of_hyperbolic_range_eV": 0.0, "absorption_of_a_small_sphere_in_water_um2_per_um3": {"400 to 700 nm": 20, "700 to 1350 nm": 6.9}, "mean_interband_ε2_from_800_to_2500_nm": 33}, "ground_state": {"method": "r²SCAN", "program": "dft", "energy_above_hull_meV_per_atom": 29, "magnetic_order": "none"}, "notes_on_the_results": {"notes": ["The free electrons' plasma energy is 4.23 eV (4.9 across c and 2.6 along c). The plasmon is given for light polarised across c, where the crystal conducts best. With the transitions between bands, the lowest plasmon lies at 10.93 eV, where that polarisation's ε₁ rises through zero and ε₂, with the free electrons' part, is 1.0.", "For light polarised across c, the ε₂ of the transitions between bands is already over 1 at 0.3 eV, the lowest energy that is looked at, so no onset is given. A clear window, in which it stays under 1 just above the plasmon, is looked for only where the plasmon lies under 5 eV.", "At 633 nm, by axis, ε is −5.7 + 16i across c and 0.80 + 9.9i along c. Depending on the polarisation, it reflects 58% across c and 40% along c, a contrast of 18 points.", "The absorption of a small sphere of it in water has no strong, clear peak between 0.5 and 5 eV, but rises to 74 μm² per μm³ by 5 eV. The sphere's plasmon needs ε₁ near −3.5 and a small ε₂.", "From 1.92 eV to 3.00 eV, ε₁ is negative for one polarisation and positive for another, and that is the widest of several such stretches. But to count as hyperbolic it has to be larger in size than ε₂ in both, and no such range is 0.05 eV wide. Within that stretch it comes nearest at 2.30 eV, where ε is −4.8 + 12i across c and 4.3 + 11i along c."]}, "run_times": {"this_property": ["r²SCAN single point with independent-particle optics (10 atoms, 256 k-points, 128-point k-mesh for the optics, 161 bands, k·p interpolation between the k-points): 2.1 min on 4 vCPUs (AMD EPYC)."]}}